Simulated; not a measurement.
{"formula": "Hf2Al3", "space_group": "Fdd2", "property": "relaxed structure and formation energy", "method": {"name": "r²SCAN", "program": "dft", "known_error": "On alloys and other crystals with few anions or none in our tests, it missed measured formation enthalpies by 0.05 eV per atom and volumes by 1.5% on average. Its competing phases and elements may have used one too. Put on one zero, their energies agreed within 0.13 meV per atom in nine of ten, but about one magnetic run in fifty ended in another state."}, "notes": ["A learned potential took the relaxation's first steps, and DFT finished it. No distortion of lower symmetry was looked for, except any that an order of spins or orbitals brings, so the crystal may be unstable against one.", "The values with spin–orbit coupling rest on a further run, with no atom moved. All the others leave it out.", "The hull is built from a list of measured and predicted phases of these elements, in the same method. Most of those were relaxed by a learned potential and then loosely by DFT, which in a few left the potential's cell as it was.", "In our tests the cohesive energies of 22 transition metals missed by 0.4 eV per atom on average, and a compound carries its elements' errors in proportion.", "The states at the Fermi level are averaged over about 0.1 eV.", "A label such as Al1 counts that element's sites, in the structure's order.", "The formation energy is relative to hcp Hf and fcc Al.", "Our list of phases has no other structure of this formula, so none was compared."], "structure": {"cell": {"a": 9.491, "b": 13.766, "c": 5.496}, "sites": [["Hf", "16b", 0.0665, 0.1971, 0], ["Al", "8a", 0, 0, 0.1347], ["Al", "16b", 0.068, 0.1147, 0.5084]], "relaxed_in": "r²SCAN", "before_relaxation": {"source": "a calculated one from the Materials Project", "space_group": "Fdd2", "cell": {"a": 9.473, "b": 13.736, "c": 5.496}, "sites": [["Hf", "16b", 0.0663, 0.197, 0], ["Al", "8a", 0, 0, 0.134], ["Al", "16b", 0.068, 0.1146, 0.5081]]}}, "values": {"formation_energy_eV_per_atom": -0.48, "energy_above_hull_meV_per_atom": 20, "cohesive_energy_eV_per_atom": 5.18, "band_gap_eV": 0.0, "states_at_fermi_level_per_eV_per_atom": 0.45, "unenhanced_sommerfeld_coefficient_mJ_per_K2_per_mol_of_atoms": 1.05, "density_g_per_cm3": 8.1, "volume_Å3_per_atom": 17.95, "magnetic_order": "none", "formation_energy_with_spin_orbit_eV_per_atom": -0.482, "band_gap_with_spin_orbit_eV": 0.0, "states_at_fermi_level_with_spin_orbit_per_eV_per_atom": 0.45, "dimensions_of_bonding": 3, "is_polar": true, "nearest_neighbours_Å": {"Al–Al": 2.63, "Hf–Al": 2.83}, "neighbours": {"Hf": "9 Al at 2.83 to 3.16 Å and 4 Hf (2 at 3.36 and 2 at 3.38 Å)", "Al1": "4 Al (2 at 2.63 and 2 at 2.67 Å) and 6 Hf (2 at 2.83, 2 at 2.88 and 2 at 3.16 Å)", "Al2": "4 Al (1 at 2.63, 1 at 2.67 and 2 at 2.76 Å) and 6 Hf at 2.86 to 3.02 Å"}, "lowest_mixture_of_other_formulas": [{"formula": "Hf6Al7", "space_group": "R-3m", "share_of_atoms": 0.52, "formation_energy_eV_per_atom": -0.489, "structure_is_from": "Alexandria"}, {"formula": "HfAl2", "space_group": "P6_3/mmc", "share_of_atoms": 0.48, "formation_energy_eV_per_atom": -0.512, "structure_is_from": "the Materials Project"}], "energy_above_that_mixture_meV_per_atom": 20}, "measured": ["Measured: density 8.036 g/cm³ (X-ray)."], "notes_on_the_results": {"notes": ["The relaxed crystal is itself among the listed phases, one from the Materials Project, and the Materials Project or the COD lists a sample in its space group.", "No lower state came from starting with parallel spins."]}, "run_times": {"relaxation_and_ground_state": ["r²SCAN single point, 5 runs (10 atoms): from 14 s (192 k-points, light settings) to 34 s (480 k-points) on 4 vCPUs (AMD EPYC), summing to 1.9 min.", "r²SCAN relaxation (10 atoms, 240 k-points, 5 steps): 11 s on 16 vCPUs (AMD EPYC).", "r²SCAN single point with band energies (10 atoms, 245 k-points, bands at 195 k-points): 15 s on 16 vCPUs (AMD EPYC).", "r²SCAN single point with density of states (10 atoms, 108 k-points, 864-point k-mesh for the density of states): 7 s on 16 vCPUs (AMD EPYC).", "r²SCAN+SOC single point with density of states (10 atoms, 108 k-points, 864-point k-mesh for the density of states): 33 s on 16 vCPUs (AMD EPYC).", "Together these used 25 vCPU-minutes."]}}